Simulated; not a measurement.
{"formula": "MnBPO4(OH)2", "space_group": "P3_221", "property": "relaxed structure and formation energy", "method": {"name": "r²SCAN+U (U = 1.7 eV on Mn)", "program": "dft", "known_error": "On oxides and halides with a U in our tests, it missed measured formation enthalpies by 0.03 eV per atom and volumes by 1% on average. Its competing phases and elements may have used any of our builds. Put on one zero, their energies agreed within 0.13 meV per atom in nine of ten, but about one magnetic run in fifty ended in another state."}, "notes": ["The hull is built from a list of measured and predicted phases of these elements, in the same method. Most of those were relaxed by a learned potential and then loosely by DFT, which in a few left the potential's cell as it was.", "The energies of the metals with a U, and of O₂, F₂ and Cl₂, each have a shift that is fitted to measured formation enthalpies.", "A label such as Mn1 counts that element's sites, in the structure's order.", "Our list of phases has no other structure of this formula, so none was compared.", "In our tests on oxides of divalent Mn or Ni, the gap in r²SCAN with a U was mostly too narrow, by up to 1.8 eV.", "r²SCAN+U can choose the wrong magnetic order, or give one to a crystal that really has none."], "values": {"formation_energy_eV_per_atom": -2.149, "energy_above_hull_meV_per_atom": 0, "band_gap_eV": 4.75, "gap_is_direct": false, "least_direct_gap_eV": 4.89, "density_g_per_cm3": 3.03, "volume_Å3_per_atom": 9.7, "magnetic_order": "ferrimagnetic", "kind_of_order_is_decided_in_this_method": true, "net_moment_μB_per_formula_unit": 0.0, "dimensions_of_bonding": 3, "is_polar": false, "nearest_neighbours_Å": {"H–O": 0.97, "B–O": 1.45, "P–O": 1.52, "Mn–O": 2.15}, "neighbours": {"Mn1 and Mn2": "6 O at 2.15 to 2.23 Å", "H1": "1 O at 0.97 Å, facing 1 O at 2.03 Å (O–H···O 160°)", "H2": "1 O at 0.97 Å, facing 1 O at 1.82 Å (O–H···O 149°)", "B": "4 O (1 at 1.45, 2 at 1.46 and 1 at 1.49 Å)", "P": "4 O at 1.52 to 1.56 Å", "O1 and O3": "1 P at 1.52 to 1.53 Å and 2 Mn at 2.19 to 2.23 Å", "O2 and O6": "1 B at 1.46 to 1.49 Å and 1 P at 1.55 to 1.56 Å (B–O–P 129 to 133°)", "O4 and O5": "1 H at 0.97 Å, 1 B at 1.45 to 1.46 Å and 1 Mn at 2.15 to 2.22 Å (B–O–Mn 128 to 130°)"}, "shortest_distances_of_other_pairs_Å": {"Mn–Mn": 3.32}, "lowest_mixture_of_other_formulas": [{"formula": "Mn2P2O7", "space_group": "C2/m", "share_of_atoms": 0.483, "formation_energy_eV_per_atom": -2.459}, {"formula": "H3BO3", "space_group": "P3_2", "share_of_atoms": 0.351, "formation_energy_eV_per_atom": -1.673, "structure_is_from": "the Materials Project"}, {"formula": "MnB12O14(OH)10", "space_group": "P2_1/c", "share_of_atoms": 0.147, "formation_energy_eV_per_atom": -2.158}, {"formula": "BPO4", "space_group": "I-4", "share_of_atoms": 0.019, "formation_energy_eV_per_atom": -2.579, "structure_is_from": "the Materials Project"}], "energy_above_that_mixture_meV_per_atom": -9}, "structure": {"cell": {"a": 7.559, "c": 12.936}, "sites": [["Mn", "3a", 0.1229, 0, "2/3"], ["Mn", "3b", 0.2558, 0, "1/6"], ["H", "6c", 0.024, 0.6262, 0.733], ["H", "6c", 0.2851, 0.5995, 0.9291], ["B", "6c", 0.2404, 0.5483, 0.4621], ["P", "6c", 0.0881, 0.3334, 0.0986], ["O", "6c", 0.0137, 0.2248, 0.6657], ["O", "6c", 0.0453, 0.457, 0.5173], ["O", "6c", 0.0772, 0.8658, 0.5101], ["O", "6c", 0.1544, 0.7508, 0.7249], ["O", "6c", 0.2087, 0.5853, 0.8659], ["O", "6c", 0.2453, 0.7146, 0.3975]], "relaxed_in": "r²SCAN+U (U = 1.7 eV on Mn)", "before_relaxation": {"source": "a calculated one from the Materials Project", "space_group": "P3_221", "cell": {"a": 7.697, "c": 12.968}, "sites": [["Mn", "3a", 0.1227, 0, "2/3"], ["Mn", "3b", 0.2543, 0, "1/6"], ["H", "6c", 0.0472, 0.6285, 0.7146], ["H", "6c", 0.2816, 0.5946, 0.9276], ["B", "6c", 0.2424, 0.5551, 0.4608], ["P", "6c", 0.0805, 0.3301, 0.0986], ["O", "6c", 0.0182, 0.2269, 0.6669], ["O", "6c", 0.0527, 0.4619, 0.52], ["O", "6c", 0.0838, 0.876, 0.5104], ["O", "6c", 0.1702, 0.7574, 0.7195], ["O", "6c", 0.2119, 0.5809, 0.8615], ["O", "6c", 0.2444, 0.7218, 0.3976]]}}, "notes_on_the_results": {"notes": ["DFT reaches this structure both by itself and after a learned potential has taken the relaxation's first steps. No distortion of lower symmetry was looked for, except any that an order of spins or orbitals brings, so the crystal may be unstable against one.", "Through its 6 O, each Mn shares edges with 2 Mn, and corners with 2 B and 4 P. Through its 4 O, B shares corners with 2 Mn and 2 P. Through its 4 O, P shares corners with 4 Mn and 2 B.", "The formation energy is relative to Mn's fitted energy, H₂ molecules, α-rhombohedral B, black P (measured enthalpies usually start from red P or else from white P, which lies higher) and O₂'s fitted energy.", "The relaxed crystal is itself among the listed phases, one from the Materials Project, and the Materials Project or the COD lists a sample in its space group.", "Its opposed Mn moments are equal, as in an antiferromagnet, and it counts as ferrimagnetic only because no symmetry relates their sites.", "Occupations of the d shells' natural orbitals, out of 1 for each spin, with U = 1.7 eV on Mn: Mn1, majority 1.00 × 3, 0.99 × 2 and minority 0.08, 0.07, 0.03, 0.02 × 2; Mn2, majority 1.00 × 3, 0.99 × 2 and minority 0.07 × 2, 0.02 × 3.", "The band gap runs from the top of the valence bands at H in the spin of the positive moments to the bottom of the conduction bands at Γ in the other. The least direct gap within one spin lies at Γ."]}, "run_times": {"relaxation_and_ground_state": ["The learned potential PET-OMat, first guess at the structure, which DFT may not use (66 atoms): 16 s on 4 vCPUs (AMD EPYC).", "r²SCAN+U single point, 22 runs (spin-polarised): from 12 s (66 atoms, 18 k-points) to 4.3 min (132 atoms, 36 k-points) on 16 vCPUs, summing to 14 min.", "r²SCAN+U relaxation, 2 runs (66 atoms, 18 k-points, spin-polarised): 24 s (7 steps) and 30 s (6 steps) on 16 vCPUs (AMD EPYC).", "r²SCAN+U single point with band energies, 2 runs (66 atoms, 72 k-points, spin-polarised): 54 s (bands at 8 k-points) and 2.1 min (bands at 25 k-points) on 16 vCPUs (Intel Xeon).", "Together these used 4.9 vCPU-hours."]}}